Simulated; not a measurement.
{"formula": "Ti4V2N3S3", "space_group": "C2/c", "property": "altermagnetism and spin splitting", "method": {"name": "r²SCAN", "program": "dft", "known_error": "Its classing of a given order agreed with a second analysis for all 137 antiferromagnets in our tests, so it is as sure as the calculated order and structure."}, "notes": ["The remaining notes are on the crystal's structure and ground state.", "r²SCAN can give a metal moments that are too large, or that the real one lacks, and can choose the wrong order."], "values": {"is_altermagnet": false, "largest_spin_moment_within_a_sphere_μB": 1.25, "best_other_order_less_best_altermagnet_meV_per_magnetic_atom": -49}, "structure": {"cell": {"a": 9.557, "b": 5.53, "c": 11.328, "beta": 106.31}, "sites": [["Ti", "8f", 0.1166, 0.0941, 0.0948], ["Ti", "8f", 0.2228, 0.0776, 0.405], ["V", "8f", 0.0468, 0.4236, 0.9064], ["N", "4c", 0.25, 0.25, 0], ["N", "8f", 0.0857, 0.2407, 0.5005], ["S", "4e", 0, 0.9087, 0.25], ["S", "8f", 0.1634, 0.4195, 0.2506]], "relaxed_in": "r²SCAN", "starting_structure": "a calculated one from the Open Quantum Materials Database"}, "ground_state": {"method": "r²SCAN", "program": "dft", "energy_above_hull_meV_per_atom": 134, "magnetic_order": "antiferromagnetic"}, "notes_on_the_results": {"notes": ["In the calculated order, spins are opposed in all of the V–V pairs at 2.66 Å and in all at 3.40 Å. The real crystal's pattern can be another.", "It isn't an altermagnet, since a translation takes one spin's atoms to the other's, which makes the two spins' bands the same at every k-point. Of the orders that were searched, the best altermagnet lies 49 meV per V higher. That compares the best order of each sort on the structure and k-points of the search's rougher runs, and so leaves out what each gains by relaxing."]}}